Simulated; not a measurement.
{"formula": "Rb4SnO4", "space_group": "P-1", "property": "spin–orbit splittings at the band edges", "method": {"name": "r²SCAN with spin–orbit coupling", "program": "dft", "known_error": "In our tests on 11 semiconductors with no atom heavier than tellurium, r²SCAN's split-off energies were typically 5% under the measured ones (in Carrier and Wei, arXiv:cond-mat/0403409), while its gaps are usually too narrow, and its spin splittings have had only one test against measurement (Sakano et al., arXiv:1205.3005)."}, "notes": ["The bands, and so the gap, were made self-consistent with spin–orbit coupling, with no atom moved.", "The crystal has an inversion, which with time reversal keeps every level twofold, so no band's spins are split.", "Coordinates of k are in the reciprocal axes of the conventional cell.", "The remaining notes are on the crystal's structure and ground state.", "The gap in r²SCAN is typically 20 to 30% too narrow, by our tests."], "structure": {"cell": {"a": 6.787, "b": 6.816, "c": 10.127, "alpha": 71.57, "beta": 79.09, "gamma": 66.5}, "sites": [["Rb", "2i", 0.2139, 0.4658, 0.1217], ["Rb", "2i", 0.2371, 0.2633, 0.5318], ["Rb", "2i", 0.2572, 0.9114, 0.3374], ["Rb", "2i", 0.278, 0.0065, 0.9426], ["Sn", "2i", 0.2747, 0.6564, 0.7475], ["O", "2i", 0.039, 0.7999, 0.8745], ["O", "2i", 0.1266, 0.6632, 0.5957], ["O", "2i", 0.4497, 0.3529, 0.8505], ["O", "2i", 0.4613, 0.8348, 0.6881]], "relaxed_in": "r²SCAN", "starting_structure": "a measured one from the Crystallography Open Database"}, "values": {"r²SCAN_gap_without_the_coupling_eV": 2.82, "r²SCAN_gap_with_the_coupling_eV": 2.82, "valence_top_at": "zone-boundary point k = (0.5, 0.5, 0)", "conduction_bottom_at": "Γ", "valence_spin_splitting_meV": 0, "valence_spin_splitting_coefficient_α_eV_Å": 0, "conduction_spin_splitting_meV": 0, "conduction_spin_splitting_coefficient_α_eV_Å": 0}, "ground_state": {"method": "r²SCAN", "program": "dft", "energy_above_hull_meV_per_atom": 0, "magnetic_order": "none"}, "notes_on_the_results": {"notes": ["Without the coupling, neither edge is a threefold level that lies clear of the other bands, so no split-off energy is given."]}, "run_times": {"this_property": ["r²SCAN+SOC single point with band energies (18 atoms, 24 k-points, with a search for the band edges over many further k-points): 22 s on 16 vCPUs (AMD EPYC)."]}}